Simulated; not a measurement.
{"title": "On LaF₃(0001), Zn(acac)₂ hands one acac to one La atom, and leaves with one of the surface's halogen atoms", "sort": "barrier of a ligand exchange", "process": "A model of a step in thermal atomic layer etching. Materials and reagents are varied systematically, so this pair needn't be a known or workable etch.", "equation": "F* + Zn(acac)₂ → acac* + ZnF(acac)", "notation": "A star marks what is bound to the surface. Each gas is the one written molecule, though some would condense or form dimers, as those of Al and Ga do strongly. acac is acetylacetonate.", "surface": "LaF₃(0001). The reacting atom is one of the top La atoms, chosen for its low coordination. It starts with 9 F as neighbours, of which no F is terminal. Only paths that hand the ligand to that atom were searched.", "series": [{"series": "On fluorides and fluorinated surfaces, Zn(acac)₂ hands one acac to a metal atom, and leaves with one of the surface's halogen atoms", "what_changes": "the surface", "here": "LaF₃(0001)"}, {"series": "On LaF₃(0001), a reagent hands one acac to one La atom, and leaves with one of the surface's halogen atoms", "what_changes": "the reagent", "here": "Zn(acac)₂"}, {"series": "On LaF₃(0001), ZnL₂ hands one L to one La atom, and leaves with one of the surface's halogen atoms", "what_changes": "the ligand L", "here": "acac"}], "method": {"slab": "The slab was cut from the crystal, at r²SCAN+rVV10's lattice, as a stoichiometric and nonpolar one whose ending the learned potential PET-MAD chose. Both its sides were relaxed in r²SCAN+rVV10 before its lowest atoms were held. For this record DFT relaxed all but the 24 held atoms of the slab's 108 (La₂₇F₈₁), in a periodic cell of 12.39 by 12.39 Å at 60° (1.33 nm²) that is 30 Å high.", "dft": "Plane-wave PAW DFT, with a cutoff of 570 eV (around which the plane waves fade out), the Γ point alone, Gaussian smearing of 0.02 eV and a dipole correction. Each gas is one molecule in a box, at the same cutoff. Structures were converged on r²SCAN+rVV10's own forces, to 0.03 eV/Å unless a doubt says otherwise, by our optimiser, in which a learned potential only chooses the next point. Each energy is then a single point with a search for lower electronic states, magnetic ones included. The values in HSE06-D3(BJ), rev-vdW-DF2, RPBE and ωB97M-V are such single points on r²SCAN+rVV10's structures, and not those methods' own minima or saddles. RPBE has no dispersion term, so can put a state that dispersion binds, as it does a large adsorbed molecule, far too high.", "search": "Paths were searched with the potential PET-MAD (PET-MAD-S 1.6, learned from r²SCAN without spin), with D3(BJ) added. From 64 choices of reacting atoms it relaxed 224 poses with the bonds half made, tried to climb from 44 of them to saddles, and drove the bonds from 20 other starts, and found 13 paths, repeats included. The choices were of these sorts: Zn goes to a bridging F of the same La atom; Zn goes to a bridging F that isn't bonded to that La atom. One of the lowest paths was then tried in DFT. Each saddle has a negative curvature in DFT, and was followed down on both sides. A lower path, or another reaction altogether, may exist. Any barrier between the gas and the path's start wasn't searched for in DFT. Where a path's products lie above its saddle, it was ranked mostly by their energy in the potential. The potential also searched for deeper bound states, from about 30 starts in which the ligand had already passed. By the potential, none was deep enough for its rise to the products to exceed the path's largest.", "zero_point_terms": "They are harmonic, from the vibrations of 10 atoms at and around the reacting bonds, with all the others held. None is given for a value whose free molecule isn't wholly among those atoms.", "warnings": "The optimiser's points go through the program's interface for dynamics, which can warn of a trajectory's energy whenever the search jumps to an unrelated structure. A real change of electronic state at a given structure shows against its single point, and is then listed as a doubt."}, "known_errors": ["This sort missed our check against the temperatures at which chlorosilanes begin to exchange Cl for F on fluoride powders, which tests only an order. Over 14 cases, the path's highest point over the free reagent in r²SCAN+rVV10 put 16 of 22 like pairs (73%) in the measured order, where the mark was 75% and chance gives 50%. No other reagent or sort of surface was tested. Si(CH₃)₄, which doesn't react, lay above SiCl₄ on 5 of the 5 fluorides that have both values, where the mark was 5 of 6. No single step's measured barrier was found.", "A search with twice the effort and another seed led DFT to a highest saddle or a product over 0.1 eV lower in 8 of 28 repeated cases (by up to 1.19 eV), and to another sort of outcome in 3. On bare oxides alone, it found a lower one in 4 of 7. A finer k-mesh changed 14 cases' energies by 0.003 eV on average (0.4% of their mean size), and by at most 0.01.", "Molecules and crystals passed our check of the changes between like cases, against measured or tabulated enthalpies, which include the vibrations that these energies lack. r²SCAN+rVV10's mean errors, with their shares of the enthalpies' mean size, were 0.17 eV (5%) for 19 sublimations of halides, 0.10 eV (9%) for 13 gaseous dimers and adducts, 0.31 eV (33%) for 9 gas reactions that each exchange two to four F for Cl (half of it from InF₃ alone) and 0.33 eV (35%) for 4 reactions that form gaseous acetylacetonates. In the first two groups its values mostly lie above the enthalpies. On r²SCAN+rVV10's structures the four shares were 4, 8, 50 and 52% in HSE06-D3(BJ); 11, 10, 39 and 46% in rev-vdW-DF2; 43, 42, 41 and 53% in RPBE; 4, 5, 35 and 24% in ωB97M-V.", "Energies are electronic ones, extrapolated to no smearing, with no zero-point, thermal or entropy terms and no spin–orbit coupling. They hold for this slab and coverage, and the slab's size wasn't varied for this case."], "reacting_bonds": {"site_and_mechanism": "Zn goes to a bridging F of the same La atom", "bonds_to_form": ["O116–La27", "Zn109–F98"], "bonds_to_break": ["Zn109–O110", "Zn109–O116"], "bonds_free_to_break_or_stay": ["F98–La7", "F98–La27"]}, "outcome": "Two saddles were found on the path. The step's largest rise is from the adsorbed complex to the products apart.", "values": [{"quantity": "barrier", "definition": "The energy of saddle 2 less that of the adsorbed complex. It's the path's largest rise from a minimum to a later saddle. The path itself starts 0.38 eV above the latter, and no barrier between those two was calculated.", "eV": {"r²SCAN+rVV10": 1.04, "HSE06-D3(BJ)": 1.03, "rev-vdW-DF2": 0.97, "RPBE": 1.1, "ωB97M-V": 1.04}, "agreement": "The slab's 4 methods with dispersion span 0.07 eV, or 7% of r²SCAN+rVV10's value.", "zero_point_term_to_add_eV": {"r²SCAN+rVV10": -0.01}}, {"quantity": "saddle's energy from the gas", "definition": "The energy of saddle 2 less that of the reactants apart. It's negative where the saddle lies below the gas's level.", "eV": {"r²SCAN+rVV10": -0.96, "HSE06-D3(BJ)": -1.01, "rev-vdW-DF2": -0.58, "RPBE": 1.49, "ωB97M-V": -1.06}, "agreement": "The slab's 4 methods with dispersion agree on the sign, and span 0.48 eV, or 50% of r²SCAN+rVV10's value. RPBE, without dispersion, has the opposite sign to r²SCAN+rVV10."}, {"quantity": "reverse barrier", "definition": "The energy of saddle 2 less that of the path's end. It's the largest such rise on the way back from the path's end.", "eV": {"r²SCAN+rVV10": 0.19, "HSE06-D3(BJ)": 0.23, "rev-vdW-DF2": 0.19, "RPBE": 0.11, "ωB97M-V": 0.3}, "agreement": "The slab's 4 methods with dispersion span 0.11 eV, or 58% of r²SCAN+rVV10's value.", "zero_point_term_to_add_eV": {"r²SCAN+rVV10": -0.01}}, {"quantity": "largest rise", "definition": "Each method's own largest rise from one state to a later one, between the reactants and the products, among the states that it calculated. In r²SCAN+rVV10 it's from the adsorbed complex to the products apart.", "eV": {"r²SCAN+rVV10": 2.74, "HSE06-D3(BJ)": 2.72, "rev-vdW-DF2": 2.28, "RPBE": 1.56, "ωB97M-V": 2.7}, "agreement": "The slab's 4 methods with dispersion span 0.46 eV, or 17% of r²SCAN+rVV10's value."}, {"quantity": "adsorption energy", "definition": "The energy of the adsorbed complex less that of the reactants apart. It's negative where the gas binds. That state is a chemically bound adduct, with Zn109–F99 formed. Only places near the reacting sites were searched.", "eV": {"r²SCAN+rVV10": -2.0, "HSE06-D3(BJ)": -2.04, "rev-vdW-DF2": -1.56, "RPBE": 0.39, "ωB97M-V": -2.1}, "agreement": "The slab's 4 methods with dispersion agree on the sign, and span 0.54 eV, or 27% of r²SCAN+rVV10's value. RPBE, without dispersion, has the opposite sign to r²SCAN+rVV10."}, {"quantity": "reaction energy", "definition": "The energy of the products apart less that of the reactants apart. It's negative where the step releases energy. The surface after was relaxed from this path's end, and may not be in its lowest form.", "eV": {"r²SCAN+rVV10": 0.73, "HSE06-D3(BJ)": 0.68, "rev-vdW-DF2": 0.72, "RPBE": 1.56, "ωB97M-V": 0.6}, "agreement": "The slab's 4 methods with dispersion agree on the sign, and span 0.13 eV, or 18% of r²SCAN+rVV10's value. RPBE, without dispersion, has the same sign as r²SCAN+rVV10."}, {"quantity": "reaction energy before anything leaves", "definition": "The energy of the path's end less that of the reactants apart.", "eV": {"r²SCAN+rVV10": -1.15, "HSE06-D3(BJ)": -1.24, "rev-vdW-DF2": -0.77, "RPBE": 1.37, "ωB97M-V": -1.35}, "agreement": "The slab's 4 methods with dispersion agree on the sign, and span 0.58 eV, or 50% of r²SCAN+rVV10's value. RPBE, without dispersion, has the opposite sign to r²SCAN+rVV10."}, {"quantity": "desorption energy of what leaves", "definition": "The energy of the products apart less that of the path's end. It includes the surface's relaxation afterwards, and no barrier to it was searched for.", "eV": {"r²SCAN+rVV10": 1.88, "HSE06-D3(BJ)": 1.91, "rev-vdW-DF2": 1.49, "RPBE": 0.18, "ωB97M-V": 1.96}, "agreement": "The slab's 4 methods with dispersion agree on the sign, and span 0.47 eV, or 25% of r²SCAN+rVV10's value. RPBE, without dispersion, has the same sign as r²SCAN+rVV10."}, {"quantity": "reaction energy once the surface has settled", "definition": "The same equation's energy, with the surface after in the lowest form that a separate search found for the ligand on that atom. It was relaxed by DFT, at a cutoff of 570 eV throughout, and no path to it was calculated. This record's doubts don't cover that form.", "eV": {"r²SCAN+rVV10": 0.54, "rev-vdW-DF2": 0.47, "RPBE": 0.99, "HSE06-D3(BJ)": 0.39, "ωB97M-V": 0.44}, "agreement": "The slab's 4 methods with dispersion agree on the sign, and span 0.15 eV, or 28% of r²SCAN+rVV10's value. RPBE, without dispersion, has the same sign as r²SCAN+rVV10."}], "notes": ["The potential also found a route to the products apart with no saddle, whose top it puts at +0.5 eV, so the gas may be able to leave without crossing this one.", "The bond Zn109–F98 is already made at the path's start, so the reagent is chemically bound there, and any barrier to that bond's forming is unknown.", "No rate is given, since the barrier or the vibrations that were calculated don't support one."], "states": {"about": "All of these are r²SCAN+rVV10's, unless a key names another method. An atom's number is its place in the cell, and a bonded neighbour is any atom within about 1.3 times the sum of the covalent radii, which at a saddle can be a mere contact. Energies count from the surface before the step, with any arriving gas far away. An imaginary wavenumber is from DFT's curvature along a direction that the optimiser's model gave, so its size is a lower limit. Stiff vibrations are the harmonic ones above 1300 cm⁻¹, of the atoms around the reacting bonds alone. A slab's gap and edges are those of the whole thin slab at its k-points, surface states and underside included, so they aren't the material's own. Where a molecule has no bound empty level, its LUMO is a state of its box. The dipole is the whole cell's, and is positive where its positive end is on top.", "in_order": [{"state": "the surface before the step", "is": "a minimum", "lengths_Å": {"F98–La7": 2.42, "F98–La27": 2.37}, "bonded_neighbours_Å": {"La7": "9 F at 2.37 to 2.97", "La27": "9 F at 2.37 to 2.97", "F98": "La27 2.37, La7 2.42"}, "bader_charges_e": {"La7": 2.39, "La27": 2.39, "F98": -0.79}, "gap_eV": {"r²SCAN+rVV10": 6.93, "HSE06-D3(BJ)": 9.03}, "band_edges_from_the_vacuum_eV": {"r²SCAN+rVV10": {"highest_filled": -8.97, "lowest_empty": -2.04}, "HSE06-D3(BJ)": {"highest_filled": -10.04, "lowest_empty": -1.01}}, "dipole_e_Å": 0.01}, {"state": "the arriving gas", "is": "a molecule of ZnC₁₀H₁₄O₄", "lengths_Å": {"Zn109–O110": 1.93, "Zn109–O116": 1.93}, "stiff_vibrations_per_cm": [1428, 1567], "bonded_neighbours_Å": {"Zn109": "O124 1.93, O110 1.93, O116 1.93, O130 1.93", "O110": "C111 1.27, Zn109 1.93", "O116": "C114 1.27, Zn109 1.93"}, "bader_charges_e": {"Zn109": 1.39, "O110": -1.23, "O116": -1.23}, "homo_lumo_gap_eV": {"r²SCAN+rVV10": 3.69, "HSE06-D3(BJ)": 4.59}}, {"state": "the adsorbed complex", "is": "a minimum off the path, the lowest that was found with the gas whole, which may lie at another site", "energy_eV": -2.0, "lengths_Å": {"Zn109–O110": 1.94, "Zn109–O116": 2.0, "Zn109–F99": 2.0, "O130–La15": 2.71}, "stiff_vibrations_per_cm": [1408, 1556], "bonded_neighbours_Å": {"La15": "9 F at 2.42 to 2.97, O130 2.71", "F99": "Zn109 2.00, La27 2.44, La14 2.46, La15 2.97", "Zn109": "O110 1.94, O130 2.00, O116 2.00, O124 2.07, F99 2.00", "O110": "C111 1.27, Zn109 1.94", "O116": "C114 1.28, Zn109 2.00, La27 2.82", "O130": "C128 1.29, Zn109 2.00, La15 2.71"}, "bader_charges_e": {"La15": 2.4, "F99": -0.79, "Zn109": 1.43, "O110": -1.23, "O116": -1.24, "O130": -1.26, "sum over the atoms from the gas": 0.05}, "gap_eV": {"r²SCAN+rVV10": 3.68, "HSE06-D3(BJ)": 4.56}, "dipole_e_Å": 0.81, "other_bonds_since_the_reactants": "La14–O124, La15–O130 and F99–Zn109 formed"}, {"state": "the path's start", "is": "a minimum", "energy_eV": -1.62, "lengths_Å": {"O116–La27": 2.5, "Zn109–F98": 2.13, "Zn109–O110": 1.97, "Zn109–O116": 2.05, "F98–La7": 2.48, "F98–La27": 2.46}, "other_bonds_since_the_reactants": "La19–O124 formed"}, {"state": "saddle 1", "is": "a saddle", "energy_eV": -1.26, "lengths_Å": {"O116–La27": 2.6, "Zn109–F98": 2.03, "Zn109–O110": 2.97, "Zn109–O116": 1.89, "F98–La7": 2.49, "F98–La27": 2.5}, "angles_deg": {"Zn109–O116–La27": 101, "F98–La27–O116": 65, "O110–Zn109–F98": 119, "O116–Zn109–F98": 89, "La7–F98–Zn109": 149, "La27–F98–Zn109": 101}, "imaginary_wavenumber_per_cm": 33, "stiff_vibrations_per_cm": [1358, 1559], "bonded_neighbours_Å": {"La7": "9 F at 2.39 to 2.83", "La27": "8 F at 2.42 to 2.58, O116 2.60", "F98": "Zn109 2.03, La7 2.49, La27 2.50", "Zn109": "O116 1.89, O124 1.91, O130 1.95, F98 2.03", "O110": "C111 1.26, La22 2.58", "O116": "C114 1.31, Zn109 1.89, La27 2.60"}, "bader_charges_e": {"La7": 2.39, "La27": 2.39, "F98": -0.8, "Zn109": 1.4, "O110": -1.24, "O116": -1.25}, "gap_eV": {"r²SCAN+rVV10": 3.64, "HSE06-D3(BJ)": 4.51}, "dipole_e_Å": 0.65, "other_bonds_since_the_reactants": "La22–O110 formed"}, {"state": "intermediate 1", "is": "a minimum", "energy_eV": -1.33, "lengths_Å": {"O116–La27": 2.75, "Zn109–F98": 1.99, "Zn109–O110": 4.13, "Zn109–O116": 1.89, "F98–La7": 2.49, "F98–La27": 2.54}, "other_bonds_since_the_reactants": "La22–O110 formed"}, {"state": "saddle 2", "is": "a saddle", "energy_eV": -0.96, "lengths_Å": {"O116–La27": 2.56, "Zn109–F98": 2.07, "Zn109–O110": 3.28, "Zn109–O116": 2.02, "F98–La7": 2.5, "F98–La27": 2.51}, "angles_deg": {"Zn109–O116–La27": 106, "F98–La27–O116": 65, "O110–Zn109–F98": 106, "O116–Zn109–F98": 83, "La7–F98–Zn109": 145, "La27–F98–Zn109": 106}, "imaginary_wavenumber_per_cm": 59, "stiff_vibrations_per_cm": [1446, 1593], "bonded_neighbours_Å": {"La7": "9 F at 2.39 to 2.85", "La27": "9 F at 2.41 to 3.04, O116 2.56", "F98": "Zn109 2.07, La7 2.50, La27 2.51", "Zn109": "O130 1.93, O124 1.93, O116 2.02, F98 2.07", "O110": "C111 1.24, La22 2.47", "O116": "C114 1.28, Zn109 2.02, La27 2.56"}, "bader_charges_e": {"La7": 2.39, "La27": 2.4, "F98": -0.8, "Zn109": 1.36, "O110": -1.25, "O116": -1.24}, "gap_eV": {"r²SCAN+rVV10": 3.36, "HSE06-D3(BJ)": 4.28}, "dipole_e_Å": 0.81, "other_bonds_since_the_reactants": "La22–O110 formed"}, {"state": "the path's end", "is": "a minimum", "energy_eV": -1.15, "lengths_Å": {"O116–La27": 2.55, "Zn109–F98": 2.04, "Zn109–O110": 3.68, "Zn109–O116": 2.72, "F98–La7": 2.56, "F98–La27": 2.53}, "stiff_vibrations_per_cm": [1608, 1688], "bonded_neighbours_Å": {"La7": "9 F at 2.38 to 2.80", "La27": "9 F at 2.40 to 2.95, O116 2.55", "F98": "Zn109 2.04, La27 2.53, La7 2.56", "Zn109": "O130 1.93, O124 1.95, C113 2.02, F98 2.04", "O110": "C111 1.24, La22 2.52", "O116": "C114 1.23, La27 2.55"}, "bader_charges_e": {"La7": 2.39, "La27": 2.4, "F98": -0.8, "Zn109": 1.24, "O110": -1.25, "O116": -1.23}, "gap_eV": {"r²SCAN+rVV10": 3.82, "HSE06-D3(BJ)": 4.73}, "dipole_e_Å": 0.76, "other_bonds_since_the_reactants": "La22–O110 and Zn109–C113 formed"}, {"state": "the surface after the step", "is": "a minimum", "lengths_Å": {"O116–La27": 2.63}, "stiff_vibrations_per_cm": [1388, 1557], "bonded_neighbours_Å": {"La7": "8 F at 2.39 to 2.81, O116 2.56", "La27": "8 F at 2.43 to 3.03, O110 2.59, O116 2.63", "O110": "C111 1.26, La27 2.59, La22 3.00", "O116": "C114 1.29, La7 2.56, La27 2.63"}, "bader_charges_e": {"La7": 2.37, "La27": 2.39, "O110": -1.26, "O116": -1.28}, "gap_eV": {"r²SCAN+rVV10": 3.78, "HSE06-D3(BJ)": 4.64}, "band_edges_from_the_vacuum_eV": {"r²SCAN+rVV10": {"highest_filled": -6.17, "lowest_empty": -2.39}, "HSE06-D3(BJ)": {"highest_filled": -6.64, "lowest_empty": -2.0}}, "dipole_e_Å": 0.55, "other_bonds_since_the_reactants": "La7–O116, La22–O110 and La27–O110 formed"}, {"state": "the leaving gas", "is": "a molecule of ZnC₅H₇O₂F", "lengths_Å": {"Zn109–F98": 1.76}, "bonded_neighbours_Å": {"F98": "Zn109 1.76", "Zn109": "F98 1.76, O130 1.90, O124 1.90"}, "bader_charges_e": {"F98": -0.73, "Zn109": 1.37}, "homo_lumo_gap_eV": {"r²SCAN+rVV10": 3.91, "HSE06-D3(BJ)": 4.74}}]}, "structures": {"about": "Positions in Å of the reacting groups and the atoms that hold them, with the vacuum along +z. The minima and saddles are r²SCAN+rVV10's. The slab is periodic in its plane, so two bonded atoms may be printed a cell apart.", "the path's start": "La7 6.11 -1.11 14.48; La19 8.38 2.39 14.54; La22 6.12 6.02 14.49; La27 4.00 2.31 14.50; F98 5.68 1.00 15.72; Zn109 5.98 2.22 17.43; O110 6.32 4.13 17.79; C111 5.46 4.83 18.41; C112 5.93 6.17 18.89; C113 4.12 4.45 18.62; C114 3.47 3.49 17.86; C115 2.01 3.25 18.04; O116 4.07 2.80 16.95; H117 5.34 6.52 19.74; H118 5.78 6.89 18.08; H119 6.99 6.14 19.14; H120 3.53 5.04 19.30; H121 1.68 3.53 19.03; H122 1.80 2.19 17.85; H123 1.44 3.83 17.31; O124 7.83 1.51 17.30; C125 8.04 0.29 17.65; C126 9.47 -0.18 17.68; C127 7.06 -0.63 18.05; C128 5.77 -0.33 18.53; C129 4.90 -1.45 19.02; O130 5.27 0.83 18.60; H131 9.53 -1.25 17.48; H132 9.84 -0.01 18.70; H133 10.09 0.42 17.02; H134 7.41 -1.64 18.20; H135 4.19 -1.67 18.22; H136 4.34 -1.13 19.89; H137 5.46 -2.35 19.24", "saddle 1": "La7 6.12 -1.12 14.45; La19 8.40 2.38 14.48; La22 6.13 5.99 14.63; La27 3.98 2.34 14.48; F98 5.69 0.99 15.70; Zn109 5.98 2.13 17.36; O110 6.35 5.06 17.03; C111 5.71 5.45 18.03; C112 6.17 6.72 18.70; C113 4.53 4.83 18.53; C114 3.87 3.79 17.91; C115 2.47 3.41 18.29; O116 4.39 3.07 16.95; H117 5.71 6.88 19.67; H118 5.92 7.55 18.03; H119 7.25 6.70 18.80; H120 4.03 5.30 19.37; H121 2.13 3.94 19.17; H122 2.42 2.33 18.44; H123 1.81 3.64 17.45; O124 7.81 1.59 17.43; C125 8.03 0.37 17.78; C126 9.46 -0.07 17.80; C127 7.07 -0.56 18.20; C128 5.75 -0.30 18.61; C129 4.89 -1.43 19.10; O130 5.21 0.85 18.62; H131 9.54 -1.14 17.59; H132 9.85 0.09 18.81; H133 10.06 0.53 17.12; H134 7.43 -1.57 18.35; H135 4.24 -1.71 18.26; H136 4.26 -1.09 19.92; H137 5.47 -2.30 19.39", "saddle 2": "La7 6.13 -1.12 14.46; La19 8.39 2.40 14.47; La22 6.10 6.03 14.61; La27 4.01 2.33 14.46; F98 5.71 1.00 15.73; Zn109 5.92 1.95 17.56; O110 6.53 5.10 16.86; C111 6.51 4.73 18.05; C112 7.71 5.05 18.89; C113 5.40 4.08 18.68; C114 4.22 3.74 17.95; C115 2.86 4.11 18.39; O116 4.36 3.05 16.89; H117 7.60 4.75 19.94; H118 7.93 6.12 18.83; H119 8.56 4.52 18.45; H120 5.31 4.23 19.75; H121 2.80 4.20 19.47; H122 2.12 3.41 18.01; H123 2.65 5.10 17.96; O124 7.78 1.45 17.56; C125 8.02 0.20 17.78; C126 9.47 -0.20 17.80; C127 7.07 -0.79 18.07; C128 5.74 -0.61 18.48; C129 4.93 -1.81 18.89; O130 5.13 0.50 18.56; H131 9.59 -1.25 17.54; H132 9.84 -0.07 18.82; H133 10.04 0.46 17.15; H134 7.46 -1.80 18.14; H135 4.21 -2.00 18.09; H136 4.38 -1.58 19.80; H137 5.54 -2.70 19.03", "the path's end": "La7 6.13 -1.13 14.49; La19 8.38 2.40 14.47; La22 6.11 6.02 14.61; La27 4.04 2.33 14.50; F98 5.77 1.03 15.82; Zn109 6.12 1.73 17.71; O110 6.49 5.33 17.00; C111 6.67 4.54 17.94; C112 7.99 4.55 18.66; C113 5.66 3.58 18.39; C114 4.27 3.76 17.87; C115 3.39 4.78 18.51; O116 3.88 3.07 16.94; H117 8.02 3.85 19.49; H118 8.18 5.56 19.01; H119 8.76 4.30 17.93; H120 5.69 3.49 19.48; H121 3.42 4.69 19.59; H122 2.38 4.71 18.13; H123 3.81 5.76 18.25; O124 7.97 1.12 17.62; C125 8.21 -0.13 17.71; C126 9.65 -0.52 17.69; C127 7.24 -1.14 17.88; C128 5.92 -0.96 18.34; C129 5.11 -2.17 18.70; O130 5.34 0.16 18.52; H131 9.80 -1.56 17.43; H132 10.05 -0.38 18.70; H133 10.21 0.17 17.05; H134 7.61 -2.15 17.84; H135 4.18 -2.15 18.13; H136 4.85 -2.12 19.76; H137 5.63 -3.10 18.50"}, "run_times": ["search for a molecule's low forms with the learned potential OrbMol-v2, 2 runs (16 to 29 atoms): 131 to 490 s each on 8 vCPUs (AMD EPYC).", "search for the step's paths with the learned potential PET-MAD and D3(BJ) (137 atoms): 5,895 s on 16 vCPUs (Intel Xeon).", "r²SCAN+rVV10 relaxation, with the learned potential PET-MAD choosing the steps, 9 runs (108 to 137 atoms): 36 to 469 s each on 16 vCPUs (AMD EPYC, AMD EPYC 9755, Intel Xeon).", "r²SCAN+rVV10 single point, with a search for lower electronic states, 14 runs (108 to 137 atoms): 63 to 201 s each on 16 vCPUs (AMD EPYC, Intel Xeon, Intel Xeon 6975P-C).", "r²SCAN+rVV10 relaxation of a molecule in the DFT code, with the learned potential PET-MAD choosing the steps (29 atoms): 57 s on 16 vCPUs (Intel Xeon).", "r²SCAN+rVV10 single point of a molecule in the DFT code, with a search for lower electronic states, 3 runs (16 to 29 atoms): 31 to 149 s each on 16 vCPUs (AMD EPYC, Intel Xeon).", "r²SCAN+rVV10 search for saddles and their ends in the DFT code, with the learned potential PET-MAD choosing the steps (137 atoms): 1,471 s on 16 vCPUs (AMD EPYC).", "r²SCAN+rVV10 relaxation of a molecule in the DFT code, with the learned potential PET-MAD choosing the steps, 2 runs (16 atoms): 44 to 69 s each on 8 vCPUs (AMD EPYC 9755, Intel Xeon).", "r²SCAN+rVV10 single point of a molecule in the DFT code, with a search for lower electronic states, 2 runs (16 atoms): 59 to 60 s each on 8 vCPUs (AMD EPYC 9755).", "rev-vdW-DF2 single point of a molecule in the DFT code, with a search for lower electronic states, 3 runs (16 to 29 atoms): 24 to 41 s each on 16 vCPUs (AMD EPYC, Intel Xeon 6975P-C).", "RPBE single point of a molecule in the DFT code, with a search for lower electronic states, 3 runs (16 to 29 atoms): 15 to 17 s each on 16 vCPUs (AMD EPYC).", "HSE06-D3(BJ) single point of a molecule in the DFT code, with a search for lower electronic states, 2 runs (16 to 29 atoms): 12 s each on one H100.", "ωB97M-V single point of a molecule in the DFT code, with a search for lower electronic states, 2 runs (16 to 29 atoms): 17 to 21 s each on one H100.", "rev-vdW-DF2 single point of a molecule in the DFT code, with a search for lower electronic states (16 atoms): 31 s on 8 vCPUs (AMD EPYC).", "RPBE single point of a molecule in the DFT code, with a search for lower electronic states (16 atoms): 22 s on 8 vCPUs (AMD EPYC).", "rev-vdW-DF2 single point, with a search for lower electronic states, 2 runs (108 to 121 atoms): 46 to 100 s each on 16 vCPUs (AMD EPYC).", "RPBE single point, with a search for lower electronic states, 2 runs (108 to 121 atoms): 44 to 112 s each on 16 vCPUs (AMD EPYC).", "HSE06-D3(BJ) single point, with a search for lower electronic states (108 atoms): 15 s on one H100.", "ωB97M-V single point, with a search for lower electronic states, 2 runs (108 to 121 atoms): 36 to 42 s each on one H200.", "rev-vdW-DF2 single points on 5 structures in the DFT code, with a search for lower electronic states (137 atoms): 372 s on 16 vCPUs (AMD EPYC).", "RPBE single points on 5 structures in the DFT code, with a search for lower electronic states (137 atoms): 679 s on 16 vCPUs (Intel Xeon).", "HSE06-D3(BJ) single points on 5 structures in the DFT code, with a search for lower electronic states (137 atoms): 103 s on one H100.", "ωB97M-V single points on 5 structures in the DFT code, with a search for lower electronic states (137 atoms): 251 s on one H100.", "r²SCAN+rVV10 force constants by finite differences in the DFT code, 7 runs (29 to 137 atoms): 313 to 1,555 s each on 16 vCPUs (AMD EPYC, Intel Xeon, Intel Xeon 6975P-C).", "r²SCAN+rVV10 force constants by finite differences in the DFT code (16 atoms): 154 s on 8 vCPUs (AMD EPYC).", "search for bound states with the learned potential PET-MAD and D3(BJ) (137 atoms): 407 s on 16 vCPUs (Intel Xeon).", "search for low forms with the learned potential PET-MAD and D3(BJ) (121 atoms): 2,135 s on 16 vCPUs (AMD EPYC).", "HSE06-D3(BJ) single point, with a search for lower electronic states (121 atoms): 29 s on one H200.", "r²SCAN+rVV10 relaxation of a molecule in the DFT code, with the learned potential OrbMol-v2 choosing the steps, 2 runs (16 to 29 atoms): 26 to 203 s each on 16 vCPUs (AMD EPYC).", "HSE06-D3(BJ) single point of a molecule in the DFT code, with a search for lower electronic states, 2 runs (16 to 29 atoms): 13 to 16 s each on one H200.", "ωB97M-V single point of a molecule in the DFT code, with a search for lower electronic states, 2 runs (16 to 29 atoms): 20 to 28 s each on one H200."]}